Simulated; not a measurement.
{"formula": "NbO(PO4)", "space_group": "Cc", "property": "relaxed structure and formation energy", "method": {"name": "r²SCAN", "program": "dft", "known_error": "On oxides and halides in our tests, it missed measured formation enthalpies by 0.07 eV per atom and volumes by 1% on average. Its competing phases and elements may have used any of our builds. Put on one zero, their energies agreed within 0.13 meV per atom in nine of ten, but about one magnetic run in fifty ended in another state."}, "notes": ["The hull is built from a list of measured and predicted phases of these elements, in the same method. Most of those were relaxed by a learned potential and then loosely by DFT, which in a few left the potential's cell as it was.", "In our tests the cohesive energies of 22 transition metals missed by 0.4 eV per atom on average, and a compound carries its elements' errors in proportion.", "A label such as O1 counts that element's sites, in the structure's order.", "The formation energy is relative to bcc Nb, black P (measured enthalpies usually start from red P or else from white P, which lies higher) and O₂ molecules.", "In a wide-gap oxide of Ti, V, Nb, Ta, Mo or W, the gap in r²SCAN is typically 0 to 15% below the measured edge of absorption, by our tests."], "caution": "Some of these results are doubtful; see the notes after them.", "structure": {"cell": {"a": 7.483, "b": 7.35, "c": 7.514, "beta": 119.33}, "sites": [["Nb", "4a", 0, 0.2383, 0], ["P", "4a", 0.2231, 0.3731, 0.7243], ["O", "4a", 0.0584, 0.4967, 0.5609], ["O", "4a", 0.1264, 0.2518, 0.8186], ["O", "4a", 0.225, 0.1735, 0.2256], ["O", "4a", 0.3172, 0.2543, 0.6253], ["O", "4a", 0.3917, 0.4908, 0.8924]], "relaxed_in": "r²SCAN", "before_relaxation": {"source": "a calculated one from the Open Quantum Materials Database", "space_group": "Cc", "cell": {"a": 7.574, "b": 6.928, "c": 7.469, "beta": 119.58}, "sites": [["Nb", "4a", 0, 0.2364, 0], ["P", "4a", 0.223, 0.3498, 0.7239], ["O", "4a", 0.0667, 0.4812, 0.5508], ["O", "4a", 0.1157, 0.2226, 0.8079], ["O", "4a", 0.2296, 0.1676, 0.2307], ["O", "4a", 0.3273, 0.2254, 0.6347], ["O", "4a", 0.3844, 0.473, 0.9035]]}}, "values": {"formation_energy_eV_per_atom": -2.683, "energy_above_hull_meV_per_atom": 11, "cohesive_energy_eV_per_atom": 6.11, "band_gap_eV": 3.67, "gap_is_direct": false, "least_direct_gap_eV": 3.81, "density_g_per_cm3": 3.76, "volume_Å3_per_atom": 12.87, "magnetic_order": "none", "dimensions_of_bonding": 3, "is_polar": true, "nearest_neighbours_Å": {"P–O": 1.52, "Nb–O": 1.77}, "neighbours": {"Nb": "6 O (1 at 1.77 and 5 at 1.99 to 2.18 Å) [NbO₆ octahedron, uneven bonds, angles 83 to 99°]", "P": "4 O (2 at 1.52 and 2 at 1.54 Å)", "O1, O2, O4 and O5": "1 P at 1.52 to 1.54 Å and 1 Nb at 1.99 to 2.01 Å (P–O–Nb 139 to 148°)", "O3": "2 Nb at 1.77 and 2.18 Å (147° apart)"}, "shortest_distances_of_other_pairs_Å": {"Nb–Nb": 3.79}, "lowest_mixture_of_other_formulas": [{"formula": "Nb5O2(PO4)7", "space_group": "C2/c", "share_of_atoms": 0.828, "formation_energy_eV_per_atom": -2.613}, {"formula": "Nb9O21(PO4)", "space_group": "I-4", "share_of_atoms": 0.172, "formation_energy_eV_per_atom": -2.857, "structure_is_from": "the Materials Project"}], "energy_above_that_mixture_meV_per_atom": -28}, "measured": ["Measured on NbPO5 (P4/n): volume 11.97 Å³/atom (298 K, diffraction).", "Measured on NbPO5 (P4/n): volume 11.97 Å³/atom (diffraction)."], "notes_on_the_results": {"notes": ["DFT reaches this structure both by itself and after a learned potential has taken the relaxation's first steps. No distortion of lower symmetry was looked for, except any that an order of spins or orbitals brings, so the crystal may be unstable against one.", "Through its 6 O, Nb shares corners with 2 Nb (Nb–O–Nb 147°) and 4 P. Through its 4 O, P shares corners with 4 Nb.", "The crystal lies 11 meV per atom above another structure of this formula, a measured one (COD 8103499) in space group P2_1/c. That structure has a formation energy of −2.694 eV per atom and 14.3 Å³ per atom, and is listed with 56 atoms in its primitive cell. On its own mesh of k-points, that structure's gap is 3.1 eV in r²SCAN.", "No moments survive from a start with parallel spins.", "The band gap is indirect, from the zone-boundary point k = (0.5, 0.5, −0.5) to Γ. The least direct gap lies at the zone-boundary point k = (0.5, 0.5, −0.5). Here k is in the reciprocal axes of the conventional cell."]}, "run_times": {"relaxation_and_ground_state": ["The learned potential PET-MAD, first guess at the structure, which DFT may not use (14 atoms): 13 s on 4 vCPUs (Intel Xeon).", "r²SCAN single point, 2 runs (14 atoms, spin-polarised): 14 s (63 k-points) and 15 s (54 k-points) on 4 vCPUs (AMD EPYC).", "r²SCAN single point (14 atoms, 243 k-points): 8 s on 16 vCPUs (AMD EPYC).", "r²SCAN relaxation (14 atoms, 54 k-points, 6 steps): 11 s on 16 vCPUs (AMD EPYC).", "r²SCAN relaxation (14 atoms, 36 k-points, 7 steps): 14 s on 4 vCPUs (AMD EPYC).", "r²SCAN single point with band energies (14 atoms, 54 k-points, bands at 109 k-points): 10 s on 16 vCPUs (AMD EPYC).", "r²SCAN single point with band energies (14 atoms, 54 k-points, bands at 42 k-points): 21 s on 4 vCPUs (AMD EPYC).", "Together these used 13 vCPU-minutes."]}}